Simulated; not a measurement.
{"series": "Responses to fields and strains: Hf0.5Zr0.5O2 with 2n Sc on cation sites and n anion vacancies, in a cell of 32 formula units, as a (001) film at +2% strain", "what_changes": "the number n", "about": "These values are gathered from the members' own records, and the series may have further members that aren't given here. A pair of members is compared in the methods that have both. The methods disagree on it if two put it in opposite orders, each by more than any stated margin, and it's otherwise too close to tell if one is within that margin. Signs are counted likewise. A percentage is null where the mean size is within the margin. Agreement between methods doesn't show that they're right.", "quantities": [{"quantity": "the polar phase's static permittivity normal to the film", "methods_and_checks": ["DFT, for one domain at 0 K, from structures that the learned potential PET-MAD proposed. Each functional has its own relaxations. Against measurements, the static permittivity of stress-free cells in r²SCAN+rVV10 had errors of −31 to +145% (8 values) in HfO2 and its alloys and −11 to +27% (6 values) in ZrO2 and its alloys."], "members": [{"member": "n = 0 (Hf16Zr16O64)", "r²SCAN+rVV10": 25.7, "r²SCAN": 26.9, "PBEsol": 26.7, "LDA": 24.6}, {"member": "n = 1 (Hf15Zr15Sc2O63)", "r²SCAN+rVV10": 25.9, "r²SCAN": 27.0, "PBEsol": 27.0, "LDA": 24.9}, {"member": "n = 2 (Hf14Zr14Sc4O62)", "note": "In r²SCAN the polar cell lies 26% of the way from the pure phase to the tetragonal phase, so its piezoelectric constants can be far from an undistorted one's.", "r²SCAN+rVV10": 33.0, "r²SCAN": 33.3, "PBEsol": 33.3, "LDA": 34.4}], "agreement": {"margin": 0.3, "all methods": {"on_each_member's_sign": {"agree": 3, "disagree": 0}, "on_each_pair's_order": {"agree": 2, "disagree": 0, "too_close_to_tell": 1}}, "r²SCAN against r²SCAN+rVV10": {"on_each_member's_sign": {"agree": 3, "disagree": 0}, "on_each_pair's_order": {"agree": 2, "disagree": 0, "too_close_to_tell": 1}, "mean_difference": 0.867, "mean_absolute_difference_as_percent_of_the_mean_size": 3.1, "mean_absolute_difference_in_changes_between_members_as_percent_of_their_mean_size": 12.3}, "PBEsol against r²SCAN+rVV10": {"on_each_member's_sign": {"agree": 3, "disagree": 0}, "on_each_pair's_order": {"agree": 2, "disagree": 0, "too_close_to_tell": 1}, "mean_difference": 0.8, "mean_absolute_difference_as_percent_of_the_mean_size": 2.8, "mean_absolute_difference_in_changes_between_members_as_percent_of_their_mean_size": 11.0}, "LDA against r²SCAN+rVV10": {"on_each_member's_sign": {"agree": 3, "disagree": 0}, "on_each_pair's_order": {"agree": 2, "disagree": 0, "too_close_to_tell": 1}, "mean_difference": -0.233, "mean_absolute_difference_as_percent_of_the_mean_size": 4.1, "mean_absolute_difference_in_changes_between_members_as_percent_of_their_mean_size": 34.2}}}, {"quantity": "the polar phase's e33, in C/m²", "methods_and_checks": ["DFT, for one domain at 0 K, from structures that the learned potential PET-MAD proposed. Each functional has its own relaxations. Signs are for an axis along the polarisation, as counted from the fluorite structure. This quantity wasn't checked against measurements in HfO2 or ZrO2."], "members": [{"member": "n = 0 (Hf16Zr16O64)", "r²SCAN+rVV10": -2.15, "r²SCAN": -2.11, "PBEsol": -2.08, "LDA": -2.17}, {"member": "n = 1 (Hf15Zr15Sc2O63)", "r²SCAN+rVV10": -1.93, "r²SCAN": -1.88, "PBEsol": -1.88, "LDA": -1.97}, {"member": "n = 2 (Hf14Zr14Sc4O62)", "note": "In r²SCAN the polar cell lies 26% of the way from the pure phase to the tetragonal phase, so its piezoelectric constants can be far from an undistorted one's.", "r²SCAN": -1.5, "PBEsol": -1.52, "LDA": -1.4}]}, {"quantity": "the polar phase's d33 with its plane clamped, in pm/V", "methods_and_checks": ["DFT, for one domain at 0 K, from structures that the learned potential PET-MAD proposed. Each functional has its own relaxations. Signs are for an axis along the polarisation, as counted from the fluorite structure. This quantity wasn't checked against measurements in HfO2 or ZrO2."], "members": [{"member": "n = 0 (Hf16Zr16O64)", "r²SCAN+rVV10": -6.04, "r²SCAN": -5.87, "PBEsol": -6.06, "LDA": -6.19}, {"member": "n = 1 (Hf15Zr15Sc2O63)", "r²SCAN+rVV10": -5.42, "r²SCAN": -5.28, "PBEsol": -5.52, "LDA": -5.59}, {"member": "n = 2 (Hf14Zr14Sc4O62)", "note": "In r²SCAN the polar cell lies 26% of the way from the pure phase to the tetragonal phase, so its piezoelectric constants can be far from an undistorted one's. The polar phase's softest strain has a modulus of 39 GPa in r²SCAN+rVV10, 30 GPa in r²SCAN, 36 GPa in PBEsol and 48 GPa in LDA, so the constants d that involve it are uncertain.", "r²SCAN": -4.81, "PBEsol": -4.78, "LDA": -3.84}]}, {"quantity": "the monoclinic phase's static permittivity normal to the film, with its long axis (when stress-free) in the film's plane and its twofold axis in the film's plane", "methods_and_checks": ["DFT, for one domain at 0 K, from structures that the learned potential PET-MAD proposed. Each functional has its own relaxations. Against measurements, the static permittivity of stress-free cells in r²SCAN+rVV10 had errors of −31 to +145% (8 values) in HfO2 and its alloys and −11 to +27% (6 values) in ZrO2 and its alloys."], "members": [{"member": "n = 0 (Hf16Zr16O64)", "r²SCAN+rVV10": 20.9, "r²SCAN": 21.4, "PBEsol": 22.1, "LDA": 21.0}, {"member": "n = 1 (Hf15Zr15Sc2O63)", "r²SCAN+rVV10": 20.3, "r²SCAN": 20.7, "PBEsol": 21.4, "LDA": 20.3}, {"member": "n = 2 (Hf14Zr14Sc4O62)", "r²SCAN+rVV10": 19.4, "r²SCAN": 19.9, "PBEsol": 20.5, "LDA": 19.4}], "agreement": {"margin": 0.2, "all methods": {"on_each_member's_sign": {"agree": 3, "disagree": 0}, "on_each_pair's_order": {"agree": 3, "disagree": 0}}, "r²SCAN against r²SCAN+rVV10": {"on_each_member's_sign": {"agree": 3, "disagree": 0}, "on_each_pair's_order": {"agree": 3, "disagree": 0}, "mean_difference": 0.467, "mean_absolute_difference_as_percent_of_the_mean_size": 2.3, "mean_absolute_difference_in_changes_between_members_as_percent_of_their_mean_size": 6.7}, "PBEsol against r²SCAN+rVV10": {"on_each_member's_sign": {"agree": 3, "disagree": 0}, "on_each_pair's_order": {"agree": 3, "disagree": 0}, "mean_difference": 1.13, "mean_absolute_difference_as_percent_of_the_mean_size": 5.6, "mean_absolute_difference_in_changes_between_members_as_percent_of_their_mean_size": 6.7}, "LDA against r²SCAN+rVV10": {"on_each_member's_sign": {"agree": 3, "disagree": 0}, "on_each_pair's_order": {"agree": 3, "disagree": 0}, "mean_difference": 0.0333, "mean_absolute_difference_as_percent_of_the_mean_size": 0.2, "mean_absolute_difference_in_changes_between_members_as_percent_of_their_mean_size": 6.7}}}]}